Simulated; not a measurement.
{"formula": "LaMoN3", "space_group": "P2_1/m", "property": "refractive index and optical absorption", "method": {"name": "r²SCAN by independent particles, moved to HSE06's gap, without excitons, local fields, phonons or spin–orbit coupling", "program": "dft", "known_error": "In our tests on 54 crystals with direct gaps over 1.2 eV, it missed the refractive index measured below the gap by 3% on average, while Abbe numbers were about a quarter too high, and absorption near the edge was often only half the measured."}, "notes": ["r²SCAN misplaces the f levels of La, so the transitions from or to them are unreliable.", "The onsets share the error of HSE06's gap. In our tests on 150 semiconductors to which it gave 1 to 4 eV, HSE06 missed the measured gap by 0.3 eV on average, and was up to about 1 eV too narrow in ionic ones.", "The remaining notes are on the crystal's structure and ground state.", "The gap in r²SCAN is typically 20 to 30% too narrow, by our tests."], "structure": {"cell": {"a": 5.816, "b": 3.893, "c": 7.88, "beta": 109.04}, "sites": [["La", "2e", 0.2452, 0.25, 0.191], ["Mo", "2e", 0.1437, 0.25, 0.6679], ["N", "2e", 0.0403, 0.25, 0.865], ["N", "2e", 0.4653, 0.25, 0.734], ["N", "2e", 0.9753, 0.25, 0.3901]], "relaxed_in": "r²SCAN", "starting_structure": "a calculated one from the Materials Project"}, "values": {"refractive_index_at_long_wavelengths": 2.65, "electronic_permittivity": 7.01, "refractive_index_at_589_nm": 2.88, "refractive_index_at_589_nm_by_polarisation": {"at 52° from c": 2.79, "along b": 2.91, "at 33° from a": 2.95}, "birefringence_at_long_wavelengths": 0.145, "birefringence_at_589_nm": 0.167, "abbe_number": null, "onset_of_direct_absorption_at_1_per_μm_eV": 2.4, "onset_above_band_gap_eV": 0.07, "onset_of_direct_absorption_at_10_per_μm_eV": 2.98, "direct_absorption_at_589_nm_per_μm": 0, "efficiency_of_an_ideal_solar_cell_0.5_μm_thick_by_direct_absorption_percent": 13.6}, "ground_state": {"method": "r²SCAN", "program": "dft", "energy_above_hull_meV_per_atom": 31, "magnetic_order": "none"}, "notes_on_the_results": {"notes": ["Every transition is moved up by 0.69 eV, which makes the least direct gap 2.35 eV, as in HSE06. That is also its band gap, to within 0.02 eV.", "The transition across r²SCAN's least direct gap, at Γ, is weak: its Kane energy 2|p|²/m is 0.38 eV, as a mean over polarisations. The first transition at that point whose mean Kane energy is 1 eV or more lies 1.72 eV higher.", "Some polarisation reaches 1 per μm at 2.35 eV, and at 2.95 eV all of them do, a spread of 0.60 eV. The first polarisation lies along b and the last nearly perpendicular to the bc plane, 90° apart.", "Up to 9 eV, the mean ε₂, smoothed by 0.1 eV, has peaks of 8.7 at 4.9 eV and 6.6 at 8.0 eV.", "The mean index rises by 0.2555 from 656 to 486 nm, for an Abbe number of 7.4, which doesn't count, since the crystal absorbs at or near those wavelengths.", "Sunlight (AM1.5G) offers 8.5 mA/cm² above the band gap of 2.33 eV, of which a film 500 nm thick on a mirror, with no reflection at its front, absorbs 7.3. With only the radiative loss of a perfect absorber with that gap, a film's efficiency would be 13.6%.", "The remaining notes are on the crystal's structure and ground state.", "The crystal lies 31 meV per atom above another structure of this formula, one from the Materials Project in space group C2/c."]}, "run_times": {"this_property": ["HSE06 single point with band energies (10 atoms, 60 k-points, bands at 4 k-points): 15 s on 16 vCPUs (AMD EPYC).", "r²SCAN single point with independent-particle optics (10 atoms, 96 k-points, 48-point k-mesh for the optics, 109 bands, k·p interpolation between the k-points): 46 s on 4 vCPUs (AMD EPYC).", "r²SCAN single point with independent-particle optics (10 atoms, 96 k-points, 1 k-point for the optics, 50 empty bands): 18 s on 4 vCPUs (AMD EPYC).", "Together these used 8.3 vCPU-minutes."]}}